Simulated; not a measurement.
{"formula": "CsSnI3", "space_group": "Pnma", "property": "dielectric response", "method": {"name": "r²SCAN perturbation theory for the field, and r²SCAN+rVV10 finite displacements for the vibrations, at 0 K", "program": "dft", "known_error": "In our tests against measurements, in r²SCAN, electronic permittivities of main-group and closed-shell compounds were typically 4% too high (65 crystals), and static ones from 20 to 40 were 16% off (20, mostly measured at room temperature)."}, "notes": ["The indices and the reflectance, at normal incidence, hold well below the gap and above the vibrations, and the polarisability is by Clausius and Mossotti's relation. A single permittivity is a mean over directions, and the single index and the reflectance follow from the mean electronic permittivity. The principal indices are listed lowest first, and the birefringence is their spread.", "Tensors have x along a and y in the plane of a and b, and a Born tensor is that of the atom at its site's listed position, with a row for each direction of the field. An element's sites are numbered in the structure's order.", "The listed frequencies are harmonic, at Γ and transverse, with each degenerate set given once. Stability away from Γ wasn't calculated.", "The values leave out spin–orbit coupling.", "The remaining notes are on the crystal's structure and ground state.", "The gap of a halide in r²SCAN+rVV10 is typically 25 to 35% too narrow, by our tests.", "With spin–orbit coupling a gap in r²SCAN+rVV10 is usually too narrow, so it needn't be nearer the real one than the gap without."], "caution": "The crystal's structure or ground state is in some doubt; see the notes after the results.", "values": {"static_permittivity": 20.5, "electronic_permittivity": 4.86, "ionic_permittivity": 15.7, "refractive_index": 2.2, "principal_refractive_indices": [2.137, 2.142, 2.326], "birefringence": 0.19, "reflectance_below_the_gap": 0.141, "electronic_polarisability_Å3_per_formula_unit": 29.1, "static_permittivity_tensor": [[9.16, 0, 0], [0, 43.1, 0], [0, 0, 9.24]], "electronic_permittivity_tensor": [[4.59, 0, 0], [0, 5.41, 0], [0, 0, 4.57]], "born_charges_e": [{"site": "Cs", "mean": 1.4, "tensor": [[1.52, 0, -0.1], [0, 1.1, 0], [0.13, 0, 1.57]]}, {"site": "Sn", "mean": 3.47, "tensor": [[2.76, 0, 0.5], [0, 4.77, 0], [0.47, 0, 2.89]]}, {"site": "I1", "mean": -1.33, "tensor": [[-1.29, 0, -0.73], [0, -0.73, 0], [-0.66, 0, -1.98]]}, {"site": "I2", "mean": -1.71, "tensor": [[-1.39, 0, -0.5], [0, -2.77, 0], [-0.45, 0, -0.97]]}, {"site": "I3", "mean": -1.82, "tensor": [[-1.6, 0, -0.06], [0, -2.36, 0], [-0.06, 0, -1.51]]}], "infrared_active_frequencies_cm-1": [21, 34, 36, 37, 37, 39, 43, 55, 64, 64, 65, 68, 74, 74, 78, 78, 86, 88, 107, 116, 120, 141], "permittivity_that_each_adds": [0.06, 0.14, 2.25, 0.13, 0.36, 0.06, 9.64, 0.05, 0.66, 0.12, 0.29, 0.21, 0.23, 0.02, 0.02, 0.16, 0.04, 0.02, 0.64, 0.02, 0.54, 0.0], "other_optical_frequencies_cm-1": [22, 23, 27, 32, 32, 33, 34, 37, 39, 39, 44, 46, 49, 49, 50, 51, 52, 53, 55, 55, 57, 63, 65, 66, 71, 73, 78, 80, 80, 89, 91, 114, 114, 127, 137], "highest_polar_longitudinal_frequency_cm-1": 143}, "structure": {"cell": {"a": 10.393, "b": 4.711, "c": 17.707}, "sites": [["Cs", "4c", 0.0856, 0.25, 0.1694], ["Sn", "4c", 0.3442, 0.25, 0.9383], ["I", "4c", 0.204, 0.25, 0.791], ["I", "4c", 0.3349, 0.25, 0.4993], ["I", "4c", 0.4678, 0.25, 0.1183]], "relaxed_in": "r²SCAN+rVV10", "starting_structure": "a measured one from the Crystallography Open Database"}, "ground_state": {"method": "r²SCAN+rVV10", "program": "dft", "energy_above_hull_meV_per_atom": 0, "magnetic_order": "none"}, "notes_on_the_results": {"notes": ["Of the 15.7 that the ions add to the mean permittivity, 9.64 comes from the vibration at 43 cm⁻¹ (kinetic energy 64% I and 33% Sn) and 2.25 from that at 36 cm⁻¹ (46% Sn, 33% Cs and 22% I). The lowest vibration that adds 0.1 or more is at 34 cm⁻¹ (66% I, 17% Sn and 16% Cs), and adds 0.14. The polar vibrations' mean frequency, weighted by what each adds and taken over inverse squares, is 44 cm⁻¹.", "The lowest optical vibration's kinetic energy is 66% I and 27% Sn, and the highest one's 63% Sn and 37% I.", "The structure's symmetry forbids piezoelectricity.", "The remaining notes are on the crystal's structure and ground state.", "The ground state's band edges weren't searched for again with spin–orbit coupling, so its gap with that may be too wide."]}, "run_times": {"this_property": ["r²SCAN+rVV10 finite-difference Γ-point phonons with their ground state (20 atoms, 20 k-points): 1.9 min on 16 vCPUs (AMD EPYC).", "r²SCAN DFPT permittivity and Born charges with their ground state (20 atoms, 20 k-points, further k-points of its own for the field's response): 2.2 min on 16 vCPUs (Intel Xeon).", "Together these used 67 vCPU-minutes."]}}